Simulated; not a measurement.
{"material": "amorphous SiO₂/largely crystalline HfO₂ with an oxide layer of 75% Nb and 25% B", "family": "dipole layers between amorphous silica and largely crystalline hafnia", "design": {"dopant": "Nb", "codopant": "B", "share": 25}, "added_cations_1e14_per_cm2": {"B": 1.81, "Nb": 5.44}, "method": "Learned potentials made this structure. NEP89 quenched the two films, and PET-MAD relaxed them, and then, with every mass set to 25 u, melted the middle of the stack at 5000 K, held it at 3200 K for 4.5 ps, cooled it to 1400 K in 9 ps and then to 100 K, and relaxed it. r²SCAN at 500 eV (PAW, Γ point, dipole correction) then relaxed it for up to 12 steps, towards 0.12 eV/Å. Atoms tagged 0 stayed where the potentials put them, and those tagged 2 moved as one body. The undoped stacks' and crystalline oxides' values were calculated beforehand in the DFT code, with the same PAW files. A threshold shift is the vacuum step of a blank, which is the same stack with a layer of HfO₂, less this stack's.", "check_against_measurements": "This method missed its check: for six elements, differences between mean shifts were 0.32 V off, where 0.25 was allowed and predicting no change gives 0.44. That supports a large change's direction, and not its size. The other quantities are unchecked. No measured shift was compared for B. No measured shift was compared for Nb.", "limits": "There is no silicon channel, gate metal or fixed charge, and the layer was put at the interface by hand. The potentials have no explicit long-range electrostatics. PET-MAD's energies favour large dipoles more than r²SCAN's do, so it probably exaggerates differences between layers. The slab's free faces can set its gap. The melt's height is fixed by an assumed volume for each oxide, which the added thickness mostly repeats.", "note": "This is one small glass. Its step scatters from glass to glass by 0.6 to 1.2 V, depending on the layer, so only the mean of many is a prediction. A state's shares are as the DFT code divides it among the atoms, and another division would give other shares.", "zero_of_the_shifts": "The blank only adds HfO₂ to HfO₂, which should shift nothing, yet its vacuum step lies 0.26 ± 0.05 V from that of the stack with no layer, for an unknown cause. So the zero of these shifts is unsure by about that much, and those from the blank were mostly more negative than the measured ones. This layer's mean shift is negative from the blank and positive from the stack with no layer, so the calculation doesn't show which way it moves a threshold.", "threshold_shift_of_all_cells_V": {"mean": -0.247, "standard_error": 0.063, "cells": 122, "mean_from_the_stack_with_no_layer": 0.011}, "r2SCAN": {"vacuum_step_hafnia_less_silica_eV": -1.206, "slab_gap_eV": 3.538, "highest_filled_state_shares": {"O": 0.95, "Si": 0.0, "Hf": 0.05, "Nb": 0.0, "B": 0.0}, "lowest_empty_state_shares": {"O": 0.31, "Si": 0.0, "Hf": 0.04, "Nb": 0.64, "B": 0.0}, "threshold_shift_V": -0.717, "largest_force_left_eV_per_angstrom": 0.254, "dopants": {"B": {"effective_coordination_number": 2.98, "oxygen_bond_angstrom": 1.362, "share_of_its_oxygens_on_Si": 0.67, "share_of_its_oxygens_on_Hf": 0.0}, "Nb": {"effective_coordination_number": 4.56, "oxygen_bond_angstrom": 1.9, "share_of_its_oxygens_on_Si": 0.21, "share_of_its_oxygens_on_Hf": 0.54}}, "Si_O_Si_bridges": 41, "oxygens_on_one_Si": 14, "O_O_bonds": 0}, "structure_from_the_learned_potentials": {"cell_angstrom": [10.5, 10.5, 30.0], "elements": "O O O O O Si O Si O O O O Si O Si O Si O Si O O O O Si O Si Si Si O Si O O O Si O Si Si O Si Si O O Si O O Si O Si O O O O O O O Si Si O O O O Si O O O O O O Si O O Si O O O O Hf O Hf Hf Hf Hf O O O O O O O Hf O O O O O O Hf O Hf Hf O O O O O O Hf O O O O Hf O Hf O O O Hf O Hf O O O O Hf O O O O O Hf Hf Hf O O Hf Hf O O Hf O Hf Hf Hf O O Nb O O O O O O O O O O Nb O Nb O O B O Nb Nb O O Nb B", "tags": "11101000101010011001111111101001000111111101001000110011101000000100001011211122222121222121112122121111212211212121222222112212221211111211211211111111111111111111111111", "positions_angstrom": [[3.888, 1.876, 10.502], [2.581, 7.643, 10.075], [6.063, 5.382, 11.496], [7.817, 4.798, 8.23], [6.581, 8.168, 16.013], [1.522, 1.25, 6.479], [5.402, 3.393, 7.973], [4.64, 0.647, 6.61], [10.21, 7.474, 14.322], [2.52, 8.545, 5.659], [4.058, 4.623, 10.005], [1.077, 5.396, 6.96], [4.398, 0.577, 9.68], [9.558, 6.74, 8.191], [8.636, 4.002, 7.074], [9.539, 1.119, 9.791], [3.055, 7.593, 11.62], [3.071, 0.876, 6.365], [10.462, 2.067, 8.833], [9.169, 5.376, 13.165], [8.35, 6.114, 15.595], [7.646, 6.956, 9.796], [4.227, 8.694, 11.872], [9.896, 5.671, 11.761], [0.804, 4.879, 11.804], [9.624, 5.956, 14.639], [6.79, 10.33, 11.581], [1.106, 8.886, 6.376], [9.682, 7.318, 11.505], [4.436, 5.568, 5.978], [0.708, 10.421, 5.916], [0.793, 3.02, 9.88], [4.964, 9.688, 5.977], [10.241, 6.297, 6.772], [1.336, 2.779, 5.874], [4.998, 8.924, 18.703], [4.508, 4.919, 11.512], [7.746, 1.11, 11.823], [3.547, 2.232, 12.054], [9.328, 1.091, 11.435], [3.579, 6.132, 12.05], [9.225, 5.027, 10.426], [2.011, 4.146, 6.506], [10.046, 10.266, 12.114], [1.316, 8.785, 8.003], [4.153, 4.334, 8.458], [1.975, 2.609, 12.249], [5.995, 3.208, 6.449], [0.04, 7.7, 5.994], [4.352, 5.691, 7.599], [1.705, 7.988, 12.436], [6.1, 9.762, 12.933], [7.597, 3.036, 6.343], [9.241, 5.176, 6.104], [3.062, 10.159, 9.623], [0.747, 3.27, 11.462], [8.091, 7.713, 11.132], [9.753, 3.099, 7.815], [7.856, 9.265, 10.965], [5.626, 4.54, 5.584], [3.855, 8.33, 7.898], [4.02, 8.399, 6.268], [4.667, 7.1, 5.532], [5.421, 1.825, 5.845], [1.115, 1.322, 8.024], [5.668, 0.047, 10.489], [2.792, 3.655, 7.859], [5.012, 0.698, 8.195], [2.661, 8.774, 8.92], [3.067, 4.83, 5.464], [4.366, 3.588, 12.398], [8.626, 5.834, 9.16], [3.848, 6.166, 15.464], [5.202, 3.026, 20.576], [2.215, 2.058, 24.535], [1.279, 9.438, 16.782], [4.057, 1.2, 20.262], [0.827, 1.8, 15.783], [7.465, 8.456, 24.108], [2.213, 5.87, 23.012], [0.464, 8.457, 24.11], [0.465, 3.206, 24.11], [7.465, 6.983, 22.72], [0.046, 4.72, 18.321], [0.464, 9.708, 22.525], [4.043, 5.087, 18.518], [0.465, 1.734, 22.72], [5.716, 7.311, 24.534], [0.465, 4.457, 22.527], [2.542, 1.124, 14.82], [9.212, 9.75, 24.481], [1.765, 6.796, 17.404], [1.734, 3.234, 20.068], [8.729, 3.651, 16.715], [9.214, 2.058, 24.534], [4.154, 1.841, 18.396], [3.965, 8.456, 24.111], [7.464, 1.733, 22.72], [0.437, 1.702, 20.074], [5.714, 5.869, 23.012], [4.133, 7.855, 17.854], [2.173, 0.812, 20.932], [6.053, 5.342, 16.628], [2.101, 4.001, 16.787], [2.214, 7.309, 24.536], [7.375, 4.654, 19.176], [5.714, 0.62, 23.009], [9.214, 7.309, 24.535], [5.705, 5.853, 20.878], [2.28, 5.608, 20.913], [3.962, 4.456, 22.529], [10.486, 9.016, 20.61], [7.464, 9.707, 22.524], [2.164, 8.598, 18.303], [3.962, 9.706, 22.526], [6.181, 8.384, 19.696], [2.212, 9.751, 24.484], [2.214, 0.621, 23.01], [0.465, 6.984, 22.721], [9.214, 0.621, 23.009], [5.714, 2.06, 24.534], [5.714, 4.501, 24.486], [8.636, 8.452, 20.356], [9.338, 0.407, 20.88], [7.464, 3.205, 24.11], [3.965, 1.734, 22.721], [5.748, 0.379, 20.895], [3.964, 6.982, 22.724], [7.462, 4.456, 22.527], [2.211, 4.5, 24.487], [7.454, 3.207, 20.512], [9.215, 5.87, 23.011], [7.509, 6.716, 20.073], [0.654, 10.205, 19.121], [10.491, 2.008, 18.12], [10.372, 0.229, 17.016], [4.097, 4.714, 20.434], [9.214, 4.499, 24.483], [7.465, 1.669, 19.417], [7.426, 9.924, 16.392], [5.715, 9.751, 24.483], [0.458, 4.817, 20.308], [7.487, 10.222, 19.901], [3.964, 3.205, 24.111], [3.695, 1.082, 13.153], [9.216, 5.89, 20.897], [0.192, 3.583, 16.814], [9.94, 2.475, 12.029], [9.166, 10.18, 15.499], [3.712, 9.739, 19.358], [4.876, 8.068, 14.028], [1.406, 10.03, 14.16], [6.509, 1.139, 15.965], [8.56, 10.103, 18.04], [6.213, 5.655, 13.828], [5.864, 10.106, 17.95], [3.659, 0.008, 16.047], [0.338, 8.936, 13.27], [3.898, 2.478, 15.581], [4.794, 1.333, 16.708], [7.256, 7.204, 12.421], [9.554, 3.178, 20.578], [5.054, 8.864, 12.963], [8.1, 6.82, 18.191], [3.028, 5.568, 17.051], [7.777, 5.212, 17.256], [1.153, 7.723, 19.784], [0.137, 4.902, 15.317], [5.626, 6.765, 15.244], [6.554, 6.044, 12.577]]}, "structure_after_r2SCAN": {"cell_angstrom": [10.5, 10.5, 30.0], "elements": "O O O O O Si O Si O O O O Si O Si O Si O Si O O O O Si O Si Si Si O Si O O O Si O Si Si O Si Si O O Si O O Si O Si O O O O O O O Si Si O O O O Si O O O O O O Si O O Si O O O O Hf O Hf Hf Hf Hf O O O O O O O Hf O O O O O O Hf O Hf Hf O O O O O O Hf O O O O Hf O Hf O O O Hf O Hf O O O O Hf O O O O O Hf Hf Hf O O Hf Hf O O Hf O Hf Hf Hf O O Nb O O O O O O O O O O Nb O Nb O O B O Nb Nb O O Nb B", "tags": "11101000101010011001111111101001000111111101001000110011101000000100001011211122222121222121112122121111212211212121222222112212221211111211211211111111111111111111111111", "positions_angstrom": [[4.188, 1.603, 10.829], [2.586, 7.675, 10.104], [6.025, 5.346, 11.593], [7.817, 4.798, 8.23], [6.786, 8.509, 16.117], [1.522, 1.25, 6.479], [5.402, 3.393, 7.973], [4.64, 0.647, 6.61], [10.08, 7.734, 14.352], [2.52, 8.545, 5.659], [4.083, 4.532, 10.027], [1.077, 5.396, 6.96], [4.502, 0.463, 9.722], [9.558, 6.74, 8.191], [8.636, 4.002, 7.074], [9.576, 1.102, 9.787], [3.077, 7.608, 11.649], [3.071, 0.876, 6.365], [10.462, 2.067, 8.833], [9.275, 5.46, 13.276], [8.245, 6.361, 15.635], [7.665, 6.973, 9.803], [4.249, 8.695, 11.928], [9.921, 5.66, 11.807], [0.826, 4.858, 11.81], [9.575, 6.196, 14.719], [6.854, 10.31, 11.476], [1.106, 8.886, 6.376], [9.739, 7.295, 11.511], [4.436, 5.568, 5.978], [0.708, 10.421, 5.916], [0.754, 3.089, 9.821], [4.964, 9.688, 5.977], [10.241, 6.297, 6.772], [1.336, 2.779, 5.874], [5.195, 9.273, 19.054], [4.476, 4.872, 11.557], [7.742, 1.143, 11.694], [3.558, 2.143, 12.246], [9.342, 1.145, 11.422], [3.554, 6.121, 12.031], [9.198, 5.048, 10.469], [2.011, 4.146, 6.506], [10.098, 10.381, 12.161], [1.316, 8.785, 8.003], [4.153, 4.334, 8.458], [2.004, 2.485, 12.026], [5.995, 3.208, 6.449], [0.04, 7.7, 5.994], [4.352, 5.691, 7.599], [1.763, 8.039, 12.51], [6.091, 9.917, 12.837], [7.597, 3.036, 6.343], [9.241, 5.176, 6.104], [3.086, 10.165, 9.609], [0.778, 3.269, 11.41], [8.15, 7.679, 11.16], [9.753, 3.099, 7.815], [8.003, 9.244, 11.071], [5.626, 4.54, 5.584], [3.855, 8.33, 7.898], [4.02, 8.399, 6.268], [4.667, 7.1, 5.532], [5.421, 1.825, 5.845], [1.115, 1.322, 8.024], [5.826, -0.252, 10.268], [2.792, 3.655, 7.859], [5.012, 0.698, 8.195], [2.661, 8.774, 8.92], [3.067, 4.83, 5.464], [4.286, 3.579, 12.486], [8.626, 5.834, 9.16], [4.202, 6.658, 15.786], [5.382, 3.427, 20.836], [2.412, 2.448, 24.819], [1.648, 10.286, 16.934], [4.242, 1.598, 20.559], [0.973, 2.246, 16.062], [7.661, 8.845, 24.392], [2.41, 6.259, 23.297], [0.661, 8.846, 24.395], [0.662, 3.595, 24.394], [7.662, 7.372, 23.004], [0.444, 5.154, 18.587], [0.66, 10.097, 22.81], [4.069, 5.504, 18.812], [0.662, 2.124, 23.004], [5.912, 7.7, 24.818], [0.662, 4.847, 22.812], [2.58, 1.062, 15.329], [9.409, 10.139, 24.766], [1.93, 7.474, 17.456], [1.972, 3.607, 20.417], [8.984, 4.1, 17.057], [9.41, 2.448, 24.818], [4.354, 2.14, 18.678], [4.162, 8.845, 24.395], [7.66, 2.123, 23.004], [0.636, 2.119, 20.366], [5.91, 6.259, 23.296], [4.296, 8.202, 18.242], [2.336, 1.147, 21.208], [6.198, 5.643, 16.92], [2.317, 4.655, 16.808], [2.411, 7.699, 24.82], [7.566, 5.046, 19.435], [5.91, 1.01, 23.294], [9.411, 7.698, 24.82], [5.921, 6.223, 21.148], [2.466, 6.03, 21.205], [4.159, 4.845, 22.813], [10.727, 9.429, 20.872], [7.66, 10.096, 22.808], [2.377, 9.158, 18.499], [4.159, 10.095, 22.811], [6.381, 8.742, 20.048], [2.408, 10.14, 24.768], [2.41, 1.01, 23.295], [0.661, 7.373, 23.005], [9.411, 1.01, 23.293], [5.911, 2.449, 24.819], [5.91, 4.891, 24.77], [8.886, 8.825, 20.616], [9.568, 0.789, 21.164], [7.661, 3.595, 24.395], [4.161, 2.123, 23.005], [5.932, 0.772, 21.18], [4.161, 7.372, 23.008], [7.659, 4.846, 22.811], [2.408, 4.89, 24.771], [7.638, 3.624, 20.815], [9.411, 6.259, 23.296], [7.733, 7.102, 20.321], [0.814, 10.617, 19.316], [10.717, 2.514, 18.421], [10.49, 0.764, 17.355], [4.281, 5.12, 20.713], [9.41, 4.888, 24.768], [7.678, 2.066, 19.769], [7.61, 10.246, 16.709], [5.911, 10.141, 24.768], [0.683, 5.202, 20.595], [7.695, 10.611, 20.226], [4.161, 3.594, 24.396], [3.547, 1.187, 13.523], [9.429, 6.275, 21.161], [0.486, 4.054, 17.028], [9.935, 2.541, 11.992], [9.328, 10.624, 15.866], [3.923, 10.136, 19.659], [5.166, 8.133, 14.034], [1.393, 10.12, 14.306], [6.712, 1.457, 16.251], [8.729, 10.505, 18.38], [6.274, 5.702, 13.93], [6.084, 10.414, 18.274], [4.061, 0.098, 16.375], [0.418, 9.068, 13.288], [3.855, 2.564, 15.914], [4.981, 1.591, 16.982], [7.286, 7.164, 12.42], [9.758, 3.583, 20.866], [5.151, 8.915, 12.955], [8.282, 7.207, 18.396], [3.231, 6.194, 17.303], [7.919, 5.564, 17.528], [1.462, 8.229, 20.003], [0.154, 5.32, 15.532], [6.014, 6.993, 15.346], [6.546, 6.029, 12.654]]}, "run_times": ["melt and quench of 2 cells with the learned potential PET-MAD, 64 runs (170 atoms): 2,084 to 5,626 s each on 4 vCPUs (AMD EPYC, Intel Xeon).", "r²SCAN relaxation, 126 runs (170 atoms): 123 to 1,141 s each on 16 vCPUs (AMD EPYC, Intel Xeon).", "HSE06 single point, 4 runs (170 atoms): 560 to 1,243 s each on 16 vCPUs (Intel Xeon)."]}